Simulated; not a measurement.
{"formula": "C12H16CaK2N12O16", "space_group": "C2/m", "property": "band gap under pressure", "method": {"name": "r²SCAN+rVV10, from cells of slightly less and more volume with the shape and atoms relaxed, at 0 K", "program": "dft", "known_error": "In our tests of r²SCAN on nine mostly stiff crystals without moments, the gap's dE/d ln V was on average 1.0 eV from the measured one and its dE/dP 7 meV per GPa, though a soft crystal's error per GPa can be many times that."}, "notes": ["The remaining notes are on the crystal's structure and ground state.", "The gap in r²SCAN+rVV10 is typically 20 to 30% too narrow, by our tests."], "caution": "Some of these results are doubtful; see the notes after them.", "structure": {"cell": {"a": 10.487, "b": 16.267, "c": 6.841, "beta": 97.97}, "sites": [["K", "4i", 0.3602, 0, 0.2213], ["Ca", "2a", 0, 0, 0], ["C", "4g", 0, 0.3208, 0], ["C", "4h", 0, 0.3141, 0.5], ["C", "8j", 0.1024, 0.1832, 0.5909], ["C", "8j", 0.1032, 0.1901, 0.0906], ["O", "4g", 0, 0.3962, 0], ["O", "4h", 0, 0.3894, 0.5], ["O", "4i", 0.1058, 0, 0.3318], ["O", "4i", 0.1923, 0, 0.8579], ["O", "8j", 0.1997, 0.1476, 0.676], ["O", "8j", 0.1999, 0.1538, 0.1748], ["N", "4g", 0, 0.1489, 0], ["N", "4h", 0, 0.1414, 0.5], ["N", "8j", 0.1009, 0.2681, 0.59], ["N", "8j", 0.1005, 0.2751, 0.0911], ["H", "8j", 0.0753, 0.0482, 0.398], ["H", "8j", 0.1787, 0.2986, 0.6681], ["H", "8j", 0.1776, 0.306, 0.1687], ["H", "8j", 0.2018, 0.0487, 0.7766]], "relaxed_in": "r²SCAN+rVV10", "starting_structure": "a measured one from the Crystallography Open Database"}, "values": {"gap_slope_with_pressure_meV_per_GPa": -15.3, "gap_slope_with_log_volume_eV": 0.38, "least_direct_gap_slope_with_log_volume_eV": 0.2, "hydrostatic_bulk_modulus_GPa": 24.7}, "ground_state": {"method": "r²SCAN+rVV10", "program": "dft", "energy_above_hull_meV_per_atom": 6, "band_gap_eV": 5.07, "magnetic_order": "none"}, "notes_on_the_results": {"notes": ["With 2% less and more volume (steps of 0.02 in ln V), and the shape and atoms relaxed, the pressure changes by +0.53 and −0.46 GPa, which is a bulk modulus of 24.7 GPa. Each 1% of volume changes a by 0.35%, b by 0.11% and c by 0.62%, and the angles too.", "The r²SCAN+rVV10 gap changes by −8 meV when squeezed and by +7 meV when stretched, so dE/d ln V is 0.38 eV and dE/dP is −15.3 meV per GPa.", "The least direct gap changes by −5 meV when squeezed and by +4 meV when stretched, so its dE/d ln V is 0.20 eV and its dE/dP is −8.2 meV per GPa.", "A slope of under 1 eV in the volume is within the method's error, so even its sign is unsure."]}, "run_times": {"this_property": ["r²SCAN+rVV10 relaxation in a fixed cell, 9 runs (59 atoms, 80 k-points): from 32 s (4 steps) to 65 s (6 steps) on 16 vCPUs (AMD EPYC), summing to 7.0 min.", "r²SCAN+rVV10 single point with band energies, 3 runs (59 atoms, 24 k-points, bands at 42 k-points): 21 to 27 s each on 16 vCPUs (AMD EPYC), summing to 71 s.", "Together these used 2.2 vCPU-hours."]}}